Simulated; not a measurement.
{"material": "amorphous B₇₄N₂₆ at 2.911 g/cm³", "family": "covalent amorphous films", "design": {"base": "B", "second": "N", "second_percent": 26, "third": null, "third_percent": 0, "fourth": null, "fourth_percent": 0, "packing": 97}, "nominal_atomic_percent": {"B": 74.0, "N": 26.0}, "method": "One cell of this glass, which learned potentials quenched from the melt and DFT then relaxed. One cell's values scatter about the glass's. Springs hindered gas molecules from forming while it was hot, and where there is Si they also hinder any O from bonding to C or H. The density is an input. So fast a quench leaves far more dangling bonds than a real film has, and the composition may really crystallise or unmix. VASP then calculated the cells in r²SCAN+rVV10 at one k-point, without spin. A cell counts as relaxed if no force is over 0.15 eV/Å. A learned potential proposes how the ions follow a strain or a field, and directions in which it slides are pinned. That can leave one cell's modulus a fifth too high. The moduli are Voigt's averages, an upper bound. Neighbours are counted within 0.4 Å of the sum of their covalent radii but not across four-membered rings, and their means are over the atoms other than hydrogen. The mean bond length averages each kind of bond's median, and leaves out bonds to hydrogen. The formation energy is from the elements' crystals and molecules, whose runs had their own cutoff and k-meshes, with no correction. The electrons' responses are plain r²SCAN's. The spectrum is of independent electrons on a finer mesh, with the empty bands raised by HSE06's shift. The index is at 633 nm, from ε∞ in a finite field, with that spectrum's dispersion. A defect's absorption can pull a cell's index below √ε∞.", "check_against_measurements": {"summary": "Against measurements on deposited films, at their measured densities, this method's mean error, and its root-mean-square error in a change, were: Young's modulus 15% high and 31% (9 cases, and 4 with no value); index 31% high and 76% (10 cases, and 7 with no value); dielectric constant κ 4% low and 23% (13 cases, and 1 with no value). Over amorphous materials of all sorts, they were 1% high and 2% for 50 bond lengths, and 1% high and 13% for 53 coordination numbers. The index did no better than predicting no change. No formation energy or thermal conductivity was compared.", "properties": {"Young's modulus": {"bar": "missed, with an error in a change of 31%, against a bar of 22% and 143% for predicting no change", "least_change_taken_as_resolved": "37%"}, "dielectric constant κ": {"bar": "missed, with an error in a change of 23%, against a bar of 15% and 40% for predicting no change", "least_change_taken_as_resolved": "27%"}, "mean bond length": {"bar": "missed, with an error in a change of 2.7% among films, against a bar of 2% and 22% for predicting no change", "least_change_taken_as_resolved": "4%"}, "mean coordination number": {"bar": "missed, with an error in a change of 13% (15% among films), against a bar of 10% and 69% for predicting no change", "least_change_taken_as_resolved": "17%"}}, "failed": {"refractive index": "an error in a change of 76%, against a bar of 3.5% and 18% for predicting no change"}}, "atoms_in_the_cell": {"B": 74, "N": 26}, "density_g_per_cm3": 2.911, "youngs_modulus_gpa": 546.087, "mean_coordination": 4.8, "mean_bond_length_angstrom": 1.682, "formation_energy_ev_per_atom": -0.294, "pressure_gpa": 6.187, "bulk_modulus_gpa": 290.78, "shear_modulus_gpa": 230.029, "hse06_gap_between_levels_at_gamma_ev": 0.828, "failures": ["It gave no response to a field. The electrons didn't reach self-consistency."], "structure_from_the_learned_potential": {"cubic_cell_side_angstrom": 8.724, "positions_angstrom": {"B": [[0.289, 0.342, 0.955], [5.401, 3.877, 1.676], [1.095, 4.317, 1.054], [6.886, 5.922, 6.721], [4.446, 6.337, 1.315], [6.758, 5.035, 4.104], [5.164, 7.029, 4.268], [2.752, 6.567, 5.238], [0.647, 1.393, 6.598], [4.181, 4.681, 4.412], [4.912, 7.482, 6.943], [3.017, 8.612, 0.213], [3.547, 2.146, 7.179], [5.792, 0.322, 2.943], [1.925, 1.11, 0.882], [4.719, 1.59, 8.469], [3.553, 2.205, 4.156], [2.759, 3.812, 1.061], [0.001, 4.678, 7.05], [8.115, 1.899, 2.121], [3.346, 8.632, 3.73], [0.645, 5.953, 1.692], [2.098, 6.048, 8.205], [0.288, 8.68, 7.876], [7.698, 1.033, 4.609], [7.899, 6.057, 0.808], [1.715, 3.496, 5.621], [4.741, 8.649, 8.45], [3.452, 5.064, 5.944], [5.305, 0.632, 5.325], [0.382, 5.443, 4.446], [6.435, 7.784, 8.275], [8.176, 3.613, 1.718], [3.47, 2.23, 0.612], [2.065, 3.677, 3.102], [5.86, 2.667, 3.901], [8.203, 3.201, 3.316], [2.583, 2.378, 1.92], [2.507, 6.334, 3.342], [2.938, 0.738, 6.093], [2.734, 7.011, 0.89], [1.322, 8.391, 2.129], [7.251, 7.54, 5.982], [3.362, 5.384, 0.486], [7.613, 7.351, 3.519], [4.538, 3.123, 6.091], [3.923, 4.819, 2.009], [0.819, 1.754, 8.329], [0.959, 8.128, 4.687], [7.608, 1.223, 0.71], [6.515, 1.956, 8.366], [3.058, 6.631, 6.845], [8.04, 2.767, 0.16], [0.562, 5.414, 8.486], [4.099, 1.793, 2.391], [8.232, 7.519, 1.84], [1.316, 1.438, 4.156], [6.421, 1.412, 1.858], [6.597, 3.629, 7.99], [6.995, 1.15, 6.924], [3.019, 3.695, 6.761], [3.413, 8.325, 7.261], [1.745, 2.704, 7.175], [4.99, 5.5, 8.502], [3.446, 5.129, 7.614], [0.602, 4.421, 2.694], [6.928, 4.763, 1.356], [5.874, 7.017, 1.832], [0.655, 3.584, 8.262], [5.51, 5.393, 2.442], [5.403, 1.97, 6.956], [1.88, 7.706, 7.953], [4.219, 8.049, 1.303], [7.779, 3.464, 5.663]], "N": [[7.059, 3.595, 4.263], [4.26, 0.284, 2.539], [5.386, 5.519, 4.004], [7.008, 7.321, 0.89], [1.815, 6.897, 2.053], [0.44, 4.337, 5.567], [7.182, 4.408, 6.818], [5.505, 2.548, 2.355], [8.105, 8.231, 4.727], [1.761, 0.139, 3.475], [7.796, 5.936, 4.057], [4.602, 3.197, 4.588], [5.798, 6.405, 7.598], [8.621, 1.745, 3.598], [6.196, 1.195, 4.262], [3.818, 0.843, 4.862], [5.602, 7.846, 5.608], [1.432, 6.543, 4.53], [2.131, 2.729, 4.341], [5.817, 4.345, 0.279], [3.604, 7.189, 4.101], [1.449, 0.642, 5.576], [7.969, 1.878, 5.988], [7.454, 8.43, 7.258], [6.104, 7.619, 3.199], [3.098, 4.877, 3.271]]}}, "structure_relaxed_by_dft": {"cubic_cell_side_angstrom": 8.724, "positions_angstrom": {"B": [[0.287, 0.256, 0.827], [5.43, 3.884, 1.675], [1.181, 4.364, 1.021], [6.911, 5.902, 6.689], [4.477, 6.302, 1.314], [6.742, 5.055, 4.136], [5.163, 7.045, 4.265], [2.703, 6.645, 5.209], [0.639, 1.426, 6.594], [4.146, 4.722, 4.465], [4.969, 7.492, 6.941], [3.023, 8.578, 0.139], [3.49, 2.162, 7.293], [5.81, 0.329, 2.905], [1.899, 1.057, 0.893], [4.798, 1.519, 8.615], [3.51, 2.26, 4.544], [2.783, 3.81, 1.141], [8.716, 4.684, 7.047], [8.065, 1.989, 2.178], [3.329, 8.678, 3.686], [0.643, 5.963, 1.73], [2.088, 6.027, 8.235], [0.306, 8.597, 7.826], [7.698, 1.043, 4.609], [7.908, 6.065, 0.832], [1.713, 3.549, 5.638], [4.752, 8.611, 8.408], [3.329, 5.145, 5.935], [5.336, 0.607, 5.331], [0.376, 5.429, 4.343], [6.459, 7.763, 8.25], [8.115, 3.626, 1.773], [3.323, 2.103, 0.418], [2.125, 3.675, 3.06], [5.832, 2.661, 3.919], [8.167, 3.216, 3.337], [2.645, 2.334, 1.86], [2.499, 6.355, 3.319], [2.929, 0.752, 6.109], [2.744, 6.988, 0.866], [1.332, 8.416, 2.09], [7.267, 7.546, 5.947], [3.369, 5.387, 0.478], [7.619, 7.364, 3.498], [4.565, 3.015, 6.245], [3.945, 4.816, 2.01], [0.715, 1.659, 8.369], [0.947, 8.157, 4.667], [7.722, 1.282, 0.73], [6.533, 1.944, 8.411], [3.011, 6.628, 6.859], [8.047, 2.805, 0.206], [0.54, 5.414, 8.511], [4.184, 1.726, 1.983], [8.246, 7.578, 1.832], [1.305, 1.443, 4.154], [6.413, 1.438, 1.819], [6.624, 3.64, 8.008], [7.021, 1.113, 6.95], [2.969, 3.758, 6.816], [3.434, 8.285, 7.205], [1.676, 2.72, 7.215], [5.011, 5.508, 8.495], [3.481, 5.136, 7.587], [0.644, 4.431, 2.722], [6.932, 4.782, 1.394], [5.894, 7.022, 1.812], [0.645, 3.612, 8.313], [5.507, 5.403, 2.439], [5.477, 1.897, 7.048], [1.87, 7.671, 7.847], [4.223, 7.999, 1.274], [7.766, 3.446, 5.658]], "N": [[7.028, 3.604, 4.285], [4.26, 0.292, 2.477], [5.364, 5.526, 4.016], [7.024, 7.333, 0.87], [1.836, 6.904, 2.041], [0.421, 4.338, 5.57], [7.171, 4.398, 6.802], [5.469, 2.567, 2.348], [8.104, 8.237, 4.723], [1.749, 0.155, 3.459], [7.768, 5.952, 4.05], [4.59, 3.221, 4.704], [5.822, 6.389, 7.569], [8.624, 1.769, 3.615], [6.191, 1.191, 4.251], [3.833, 0.858, 4.851], [5.632, 7.831, 5.595], [1.426, 6.56, 4.503], [2.137, 2.728, 4.359], [5.821, 4.343, 0.273], [3.594, 7.234, 4.102], [1.442, 0.66, 5.577], [7.947, 1.865, 5.992], [7.487, 8.396, 7.24], [6.102, 7.624, 3.186], [3.11, 4.884, 3.281]]}}, "run_times": ["melt and quenches on learned NEPs in LAMMPS, and an anneal on PET-MAD-S 1.6, 6 runs (100 atoms): 3,503 to 7,493 s each on 4 vCPUs (AMD EPYC, Intel Xeon).", "r²SCAN+rVV10 relaxation in VASP, 6 runs (100 atoms): 472 to 988 s each on 16 vCPUs (AMD EPYC, Intel Xeon).", "r²SCAN response to a field in VASP, 3 runs (100 atoms): 328 to 800 s each on 16 vCPUs (AMD EPYC, Intel Xeon).", "r²SCAN+rVV10 force constants in VASP, 2 runs (100 atoms): 364 to 582 s each on 16 vCPUs (AMD EPYC).", "r²SCAN+rVV10 elastic constants in VASP, 5 runs (100 atoms): 613 to 1,477 s each on 16 vCPUs (AMD EPYC, Intel Xeon).", "HSE06 levels in VASP, 4 runs (100 atoms): 60 to 73 s each on 16 vCPUs (AMD EPYC).", "r²SCAN optical spectrum in VASP, 4 runs (100 atoms): 165 to 293 s each on 16 vCPUs (AMD EPYC, Intel Xeon).", "r²SCAN+rVV10 elastic constants in VASP, with no result: 358 s on 16 vCPUs (Intel Xeon).", "r²SCAN+rVV10 force constants in VASP, with no result: 472 s on 16 vCPUs (AMD EPYC).", "r²SCAN response to a field in VASP, with no result: 1,891 s on 16 vCPUs (AMD EPYC)."]}